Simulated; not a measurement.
{"material": "amorphous Zn₀.₈Ta₀.₂O₁.₃ on monolayer WS₂", "family": "amorphous insulators on monolayer channels", "design": {"channel": "WS2", "host": "Zn", "guest": "Ta", "share": 0.2, "nitrogen": 0}, "what": "one cell of amorphous Zn₀.₈Ta₀.₂O₁.₃", "formula": "Ta10Zn40O65", "method": "Quenched from the melt with the learned potential PET-MAD, which also gave the vibrations, and relaxed with its cell in r²SCAN (our DFT code). The gap with vibrations is from one snapshot, so its difference from the gap at rest is noisy. A gap is at Γ. It passes over one filled level for every 20 anions, and up to as many empty ones that are spread over fewer than ten atoms. The optical permittivity is from r²SCAN in VASP.", "check_against_measurements": {"summary": "This method failed its check, against 20 barriers for holes by photoemission on MoS₂ and WS₂ of one or more layers. A change of insulator was 1.31 eV off (root mean square), where 0.5 was allowed and predicting no change gives 1.28. The values were 1.0 eV off, and the worst, one each of TiO₂ and ZnO, 2.5 eV. Three changes of channel on silica were 0.95 eV off, against 0.57. Six conduction edges by internal photoemission were from 0.4 eV too low to 1.4 eV too high. These figures are from before hydrogen was tethered to the anions in the melt. The channel's gap, which the barrier for electrons subtracts, is unchecked, as are the density, the permittivity and the bonds.", "properties": {}}, "caveats": ["By our own rule, a cell is partly crystallised if its cations' strongest Bragg peak is over half a perfect crystal's. Glassy ones have 0.15 to 0.4 of it, and some lie between.", "The hybrid's gaps of these glasses can miss those of real films by about 2 eV either way. Silica's is 9.9 eV against a measured 8.9 (Afanas'ev and Stesmans, 2000)."], "quench_ps": 15.3, "partly_crystallised": false, "density_g_cm3": 6.215, "optical_permittivity_zz": 3.964, "gap_ev": {"r2scan": 2.39, "hse06": 3.587, "dielectric_dependent_pbe0": 4.343, "dielectric_dependent_pbe0_with_vibrations": 4.189}, "cations": {"Ta": {"anions_around": 5.5, "median_bond_angstrom": 1.967}, "Zn": {"anions_around": 4.175, "median_bond_angstrom": 1.992}}, "largest_force_left_ev_angstrom": 0.036, "structure_from_learned_potential": {"lattice_angstrom": [[11.366, 0.0, 0.0], [0.0, 11.366, 0.0], [0.0, 0.0, 11.366]], "sites_fractional": [["O", 0.0273, 0.7605, 0.209], ["O", 0.9393, 0.2533, 0.1912], ["Zn", 0.2604, 0.5073, 0.9858], ["O", 0.5432, 0.0981, 0.5117], ["Zn", 0.3832, 0.0024, 0.5018], ["Zn", 0.0887, 0.3288, 0.1641], ["Ta", 0.3548, 0.9984, 0.9485], ["Zn", 0.5148, 0.6605, 0.1649], ["O", 0.1465, 0.2819, 0.3212], ["Zn", 0.6655, 0.9797, 0.512], ["O", 0.3864, 0.4077, 0.0337], ["Zn", 0.803, 0.7547, 0.8523], ["Zn", 0.0878, 0.636, 0.5134], ["O", 0.244, 0.678, 0.2237], ["Ta", 0.6334, 0.5552, 0.6902], ["Zn", 0.8866, 0.5237, 0.8948], ["Ta", 0.7623, 0.9842, 0.2709], ["O", 0.7523, 0.6003, 0.8066], ["O", 0.8499, 0.3518, 0.9123], ["Ta", 0.1571, 0.4586, 0.7183], ["O", 0.6946, 0.6615, 0.0983], ["Zn", 0.5871, 0.1421, 0.0721], ["O", 0.9328, 0.695, 0.9513], ["Zn", 0.8349, 0.0185, 0.0084], ["O", 0.4764, 0.6631, 0.7288], ["O", 0.2719, 0.0457, 0.6159], ["Zn", 0.6875, 0.3134, 0.8518], ["Zn", 0.0676, 0.8857, 0.3241], ["O", 0.917, 0.5596, 0.1854], ["O", 0.3469, 0.6043, 0.4339], ["O", 0.4723, 0.7433, 0.0217], ["O", 0.473, 0.2301, 0.1941], ["O", 0.3683, 0.1641, 0.9379], ["Zn", 0.826, 0.2744, 0.0647], ["O", 0.5772, 0.4315, 0.7918], ["O", 0.095, 0.5409, 0.3669], ["O", 0.246, 0.6755, 0.9457], ["O", 0.0992, 0.8318, 0.7618], ["O", 0.3805, 0.0533, 0.3388], ["Zn", 0.0905, 0.6934, 0.8734], ["Zn", 0.4408, 0.346, 0.8666], ["Zn", 0.8791, 0.4298, 0.5734], ["Zn", 0.5352, 0.1425, 0.6796], ["Zn", 0.3358, 0.2567, 0.0953], ["O", 0.1321, 0.4861, 0.1051], ["O", 0.7377, 0.3913, 0.1645], ["O", 0.5976, 0.048, 0.2766], ["O", 0.2724, 0.9294, 0.0747], ["Zn", 0.1093, 0.3784, 0.4513], ["O", 0.5043, 0.4915, 0.5632], ["Zn", 0.371, 0.5963, 0.6053], ["Zn", 0.778, 0.7211, 0.4734], ["Zn", 0.4072, 0.3537, 0.5734], ["O", 0.3924, 0.2649, 0.4285], ["O", 0.8052, 0.0447, 0.6011], ["O", 0.3813, 0.8933, 0.8233], ["O", 0.5015, 0.9915, 0.0464], ["O", 0.1132, 0.2783, 0.776], ["Zn", 0.5271, 0.8019, 0.6316], ["Ta", 0.3256, 0.7495, 0.3785], ["O", 0.2078, 0.6064, 0.6471], ["Zn", 0.9155, 0.7987, 0.0892], ["O", 0.6584, 0.7007, 0.5932], ["Zn", 0.0259, 0.9605, 0.8585], ["O", 0.6287, 0.3149, 0.3759], ["O", 0.7165, 0.9082, 0.9062], ["O", 0.8769, 0.2689, 0.6564], ["O", 0.0455, 0.524, 0.8261], ["Zn", 0.0126, 0.1395, 0.3], ["O", 0.8933, 0.082, 0.8448], ["O", 0.4134, 0.2493, 0.7119], ["O", 0.7543, 0.1176, 0.1154], ["Zn", 0.9442, 0.2466, 0.8081], ["Ta", 0.7527, 0.5539, 0.2053], ["O", 0.5587, 0.5179, 0.2364], ["O", 0.7836, 0.1302, 0.3813], ["Ta", 0.884, 0.176, 0.5175], ["O", 0.1448, 0.0307, 0.2685], ["O", 0.6092, 0.944, 0.6812], ["O", 0.7261, 0.4714, 0.5881], ["Zn", 0.1223, 0.028, 0.1024], ["Zn", 0.5942, 0.4849, 0.4149], ["Ta", 0.0855, 0.6024, 0.2189], ["Zn", 0.7958, 0.2951, 0.3008], ["Ta", 0.5199, 0.1922, 0.3579], ["Zn", 0.4557, 0.9588, 0.2183], ["Zn", 0.9812, 0.8107, 0.6423], ["O", 0.925, 0.9786, 0.2876], ["O", 0.4105, 0.8326, 0.506], ["O", 0.7592, 0.8799, 0.1376], ["Zn", 0.3993, 0.7138, 0.8672], ["Zn", 0.1874, 0.2047, 0.9048], ["O", 0.1901, 0.0317, 0.8742], ["O", 0.8995, 0.3266, 0.4325], ["Zn", 0.5416, 0.3901, 0.1206], ["O", 0.9908, 0.9486, 0.0262], ["O", 0.1734, 0.2041, 0.0733], ["O", 0.5903, 0.2876, 0.9888], ["O", 0.0297, 0.1218, 0.487], ["O", 0.8626, 0.8697, 0.7421], ["Ta", 0.7505, 0.0028, 0.7607], ["Zn", 0.2435, 0.202, 0.6613], ["O", 0.2886, 0.4459, 0.8194], ["O", 0.4413, 0.7946, 0.2574], ["O", 0.0355, 0.4705, 0.5845], ["Zn", 0.3028, 0.7606, 0.0886], ["O", 0.1734, 0.7976, 0.4262], ["O", 0.7255, 0.8759, 0.3952], ["Zn", 0.2495, 0.1548, 0.3347], ["Zn", 0.6177, 0.8406, 0.0311], ["Zn", 0.2332, 0.9286, 0.7234], ["O", 0.2301, 0.3586, 0.5875], ["O", 0.6706, 0.1518, 0.7846], ["O", 0.9439, 0.7282, 0.5107], ["O", 0.7361, 0.5917, 0.3654]]}, "structure_after_r2scan": {"lattice_angstrom": [[11.392, -0.085, -0.126], [-0.085, 11.217, 0.031], [-0.126, 0.031, 11.428]], "sites_fractional": [["O", 0.0367, 0.7657, 0.2051], ["O", 0.941, 0.2528, 0.1949], ["Zn", 0.2576, 0.5064, 0.984], ["O", 0.5432, 0.1012, 0.5125], ["Zn", 0.3826, 0.0009, 0.501], ["Zn", 0.0915, 0.3269, 0.1661], ["Ta", 0.3555, 0.9983, 0.947], ["Zn", 0.5098, 0.6576, 0.1635], ["O", 0.1445, 0.2795, 0.3249], ["Zn", 0.6613, 0.9805, 0.5127], ["O", 0.3837, 0.4072, 0.0312], ["Zn", 0.8021, 0.7506, 0.8516], ["Zn", 0.089, 0.6455, 0.5083], ["O", 0.2477, 0.6774, 0.2206], ["Ta", 0.633, 0.5508, 0.6892], ["Zn", 0.8913, 0.5202, 0.8936], ["Ta", 0.764, 0.9855, 0.2722], ["O", 0.7551, 0.5925, 0.8044], ["O", 0.8521, 0.3485, 0.9159], ["Ta", 0.1579, 0.4616, 0.7142], ["O", 0.6888, 0.6613, 0.0941], ["Zn", 0.5885, 0.1422, 0.0723], ["O", 0.9336, 0.6939, 0.9503], ["Zn", 0.8378, 0.0185, 0.0101], ["O", 0.4802, 0.661, 0.7288], ["O", 0.2673, 0.0408, 0.6085], ["Zn", 0.6874, 0.3139, 0.856], ["Zn", 0.0657, 0.8819, 0.3352], ["O", 0.9134, 0.5709, 0.1874], ["O", 0.3554, 0.5994, 0.4276], ["O", 0.4683, 0.7412, 0.0205], ["O", 0.4748, 0.2303, 0.194], ["O", 0.369, 0.1667, 0.939], ["Zn", 0.827, 0.2751, 0.0691], ["O", 0.5746, 0.4274, 0.791], ["O", 0.0963, 0.5428, 0.3634], ["O", 0.244, 0.6757, 0.9415], ["O", 0.0899, 0.8352, 0.7601], ["O", 0.3832, 0.0505, 0.3371], ["Zn", 0.0879, 0.6942, 0.8707], ["Zn", 0.4371, 0.3444, 0.8643], ["Zn", 0.8778, 0.437, 0.5754], ["Zn", 0.5317, 0.1396, 0.6824], ["Zn", 0.3367, 0.2539, 0.0964], ["O", 0.1276, 0.4864, 0.1021], ["O", 0.7414, 0.3926, 0.1681], ["O", 0.6014, 0.0524, 0.2788], ["O", 0.2713, 0.9321, 0.0719], ["Zn", 0.0985, 0.381, 0.449], ["O", 0.5026, 0.4868, 0.5632], ["Zn", 0.3738, 0.5952, 0.6006], ["Zn", 0.7783, 0.7248, 0.473], ["Zn", 0.4002, 0.3486, 0.5713], ["O", 0.3908, 0.265, 0.4232], ["O", 0.7999, 0.0482, 0.6033], ["O", 0.3773, 0.891, 0.8233], ["O", 0.5025, 0.9899, 0.0459], ["O", 0.1132, 0.2768, 0.7757], ["Zn", 0.5307, 0.8001, 0.6321], ["Ta", 0.3317, 0.7467, 0.3752], ["O", 0.214, 0.6101, 0.6448], ["Zn", 0.917, 0.7968, 0.0892], ["O", 0.6602, 0.6984, 0.5921], ["Zn", 0.0314, 0.9633, 0.8639], ["O", 0.6324, 0.3166, 0.3794], ["O", 0.7187, 0.9038, 0.9081], ["O", 0.8778, 0.2744, 0.6587], ["O", 0.0468, 0.5237, 0.8215], ["Zn", 0.0152, 0.1388, 0.3086], ["O", 0.8946, 0.0774, 0.844], ["O", 0.4072, 0.2437, 0.71], ["O", 0.755, 0.1146, 0.1149], ["Zn", 0.9446, 0.2464, 0.8104], ["Ta", 0.7497, 0.5574, 0.2056], ["O", 0.5589, 0.516, 0.2357], ["O", 0.7901, 0.1345, 0.3811], ["Ta", 0.8854, 0.1778, 0.523], ["O", 0.1454, 0.0289, 0.2774], ["O", 0.6013, 0.9485, 0.6839], ["O", 0.7219, 0.4662, 0.5862], ["Zn", 0.1248, 0.025, 0.1127], ["Zn", 0.5956, 0.4856, 0.418], ["Ta", 0.0867, 0.6039, 0.2156], ["Zn", 0.8026, 0.2999, 0.3044], ["Ta", 0.5215, 0.1941, 0.3586], ["Zn", 0.4607, 0.9599, 0.2183], ["Zn", 0.9722, 0.8195, 0.6376], ["O", 0.925, 0.9771, 0.2987], ["O", 0.4162, 0.8304, 0.504], ["O", 0.7641, 0.8771, 0.142], ["Zn", 0.3981, 0.71, 0.8633], ["Zn", 0.187, 0.2059, 0.9071], ["O", 0.1931, 0.0333, 0.8677], ["O", 0.9089, 0.3317, 0.4366], ["Zn", 0.5397, 0.3913, 0.1186], ["O", 0.9929, 0.9507, 0.0283], ["O", 0.1735, 0.2028, 0.0745], ["O", 0.5915, 0.2904, 0.9913], ["O", 0.0294, 0.1205, 0.4995], ["O", 0.8449, 0.8614, 0.7298], ["Ta", 0.748, 0.001, 0.7626], ["Zn", 0.2343, 0.1962, 0.6603], ["O", 0.2899, 0.4498, 0.8161], ["O", 0.4466, 0.7934, 0.2568], ["O", 0.0333, 0.4848, 0.5827], ["Zn", 0.3006, 0.7609, 0.0839], ["O", 0.1802, 0.79, 0.4258], ["O", 0.7209, 0.8789, 0.3966], ["Zn", 0.2533, 0.156, 0.3411], ["Zn", 0.6207, 0.834, 0.0329], ["Zn", 0.2305, 0.926, 0.721], ["O", 0.222, 0.3567, 0.586], ["O", 0.67, 0.1514, 0.7883], ["O", 0.9476, 0.7451, 0.4973], ["O", 0.7353, 0.5943, 0.365]]}, "run_times": ["r²SCAN and HSE06 on the channel in our DFT code, 2 runs (3 to 12 atoms): 22 to 28 s each on 16 vCPUs (AMD EPYC, Intel Xeon).", "melt, quench and vibrations of the glass with PET-MAD, 6 runs (115 atoms): 2,824 to 3,117 s each on 4 vCPUs (AMD EPYC).", "r²SCAN relaxation of the glass in our DFT code, 6 runs (115 atoms): 147 to 1,244 s each on 16 vCPUs (AMD EPYC, Intel Xeon).", "levels of the glass in our DFT code, once with HSE06 and twice with dielectric-dependent PBE0, 6 runs (115 atoms): 307 to 850 s each on 16 vCPUs (AMD EPYC, Intel Xeon).", "melt and quench of the film with PET-MAD, 16 runs (150 atoms): 2,291 to 3,642 s each on 4 vCPUs (AMD EPYC).", "relaxation of the sheet on the film with PET-MAD and D3, 16 runs (186 atoms): 314 to 884 s each on 4 vCPUs (AMD EPYC, Intel Xeon).", "r²SCAN+rVV10 relaxation of the stack in our DFT code, 16 runs (186 atoms): 72 to 226 s each on 16 vCPUs (AMD EPYC, Intel Xeon)."]}